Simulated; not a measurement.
{"formula": "Ce2N2Se", "space_group": "P-3m1", "property": "spin–orbit splittings at the band edges", "method": {"name": "r²SCAN with spin–orbit coupling", "program": "dft", "known_error": "In our tests on 11 semiconductors with no atom heavier than tellurium, r²SCAN's split-off energies were typically 5% under the measured ones (in Carrier and Wei, arXiv:cond-mat/0403409), while its gaps are usually too narrow, and its spin splittings have had only one test against measurement (Sakano et al., arXiv:1205.3005)."}, "notes": ["The bands, and so the gap, were made self-consistent with spin–orbit coupling, with no atom moved.", "The crystal has an inversion, which with time reversal keeps every level twofold, so no band's spins are split.", "The remaining notes are on the crystal's structure and ground state.", "The gap in r²SCAN is typically 20 to 30% too narrow, by our tests."], "structure": {"cell": {"a": 3.929, "c": 6.984}, "sites": [["Ce", "2d", "1/3", "2/3", 0.2972], ["N", "2d", "1/3", "2/3", 0.6239], ["Se", "1a", 0, 0, 0]], "relaxed_in": "r²SCAN", "starting_structure": "a calculated one from the Materials Project"}, "values": {"r²SCAN_gap_without_the_coupling_eV": 1.1, "r²SCAN_gap_with_the_coupling_eV": 1.07, "valence_top_at": "K", "conduction_bottom_at": "Γ", "valence_spin_splitting_meV": 0, "valence_spin_splitting_coefficient_α_eV_Å": 0, "conduction_spin_splitting_meV": 0, "conduction_spin_splitting_coefficient_α_eV_Å": 0}, "ground_state": {"method": "r²SCAN", "program": "dft", "energy_above_hull_meV_per_atom": 0, "magnetic_order": "none"}, "notes_on_the_results": {"notes": ["Without the coupling, neither edge is a threefold level that lies clear of the other bands, so no split-off energy is given."]}, "run_times": {"this_property": ["r²SCAN+SOC single point with band energies (5 atoms, 144 k-points, with a search for the band edges over many further k-points): 20 s on 16 vCPUs (AMD EPYC)."]}}